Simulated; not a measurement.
{"formula": "Ba3NCl3", "space_group": "C2/m", "property": "refractive index and optical absorption", "method": {"name": "r²SCAN+rVV10 by independent particles, moved to HSE06's gap, without excitons, local fields, phonons or spin–orbit coupling", "program": "dft", "known_error": "In our tests on 54 crystals with direct gaps over 1.2 eV, it missed the refractive index measured below the gap by 3% on average, while Abbe numbers were about a quarter too high, and absorption near the edge was often only half the measured."}, "notes": ["The onsets share the error of HSE06's gap. In our tests on 150 semiconductors to which it gave 1 to 4 eV, HSE06 missed the measured gap by 0.3 eV on average, and was up to about 1 eV too narrow in ionic ones.", "The remaining notes are on the crystal's structure and ground state.", "The gap in r²SCAN+rVV10 is typically 20 to 30% too narrow, by our tests."], "values": {"refractive_index_at_long_wavelengths": 1.88, "electronic_permittivity": 3.55, "refractive_index_at_589_nm": 1.96, "refractive_index_at_589_nm_by_polarisation": {"at 36° from c": 1.86, "at 47° from a": 1.96, "along b": 2.04}, "birefringence_at_long_wavelengths": 0.135, "birefringence_at_589_nm": 0.181, "abbe_number": null, "onset_of_direct_absorption_at_1_per_μm_eV": 2.98, "onset_above_band_gap_eV": 0.36, "onset_of_direct_absorption_at_10_per_μm_eV": 3.59, "direct_absorption_at_589_nm_per_μm": 0, "efficiency_of_an_ideal_solar_cell_0.5_μm_thick_by_direct_absorption_percent": 4.5}, "structure": {"cell": {"a": 8.754, "b": 13.369, "c": 7.772, "beta": 100.71}, "sites": [["Ba", "4i", 0.1041, 0, 0.3163], ["Ba", "8j", 0.1962, 0.3539, 0.226], ["N", "4i", 0.1806, 0, 0.6468], ["Cl", "4g", 0, 0.1669, 0], ["Cl", "4h", 0, 0.2512, 0.5], ["Cl", "4i", 0.391, 0, 0.1411]], "relaxed_in": "r²SCAN+rVV10", "starting_structure": "a calculated one from the Alexandria database"}, "ground_state": {"method": "r²SCAN+rVV10", "program": "dft", "energy_above_hull_meV_per_atom": 56, "magnetic_order": "none"}, "notes_on_the_results": {"notes": ["Every transition is moved up by 0.70 eV, which makes the least direct gap 2.72 eV, as in HSE06. The band gap in HSE06 is 2.62 eV, and without phonons nothing is absorbed between the two.", "The transition across r²SCAN+rVV10's least direct gap, at Γ, is forbidden or nearly so: its Kane energy 2|p|²/m is under 0.01 eV. The first transition at that point whose mean Kane energy is 1 eV or more lies 2.70 eV higher.", "Some polarisation reaches 1 per μm at 2.87 eV, and at 3.35 eV all of them do, a spread of 0.48 eV. The first polarisation lies along b and the last at 33° from c, 90° apart.", "Up to 10 eV, the mean ε₂, smoothed by 0.1 eV, has peaks of 2.0 at 5.3 eV and 4.1 at 8.4 eV.", "The mean index rises by 0.0693 from 656 to 486 nm, for an Abbe number of 13.8, which doesn't count, since the crystal absorbs at or near those wavelengths.", "Sunlight (AM1.5G) offers 4.8 mA/cm² above the band gap of 2.62 eV, of which a film 500 nm thick on a mirror, with no reflection at its front, absorbs 2.1 by direct transitions. With only the radiative loss of a perfect absorber with that gap, a film's efficiency would be 4.5%."]}, "run_times": {"this_property": ["HSE06 single point with band energies (14 atoms, 3×3×3 k-mesh, bands at 6 k-points): 31 s on 16 vCPUs (Intel Xeon).", "r²SCAN+rVV10 single point with independent-particle optics (14 atoms, 48 k-points, 164 bands, k·p interpolation between the k-points): 98 s on 4 vCPUs (Intel Xeon).", "r²SCAN+rVV10 single point with independent-particle optics (14 atoms, 48 k-points, 1 k-point for the optics, 58 empty bands): 59 s on 4 vCPUs (Intel Xeon).", "Together these used 19 vCPU-minutes."]}}